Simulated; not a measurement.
{"formula": "Ba3Zr2O7", "space_group": "I4/mmm", "property": "point defect", "of": {"defect": "K on Ba's site", "site": ["Ba", "4e", 0, 0, 0.186]}, "method": {"name": "HSE06 supercell at one k-point, with the atoms held where r²SCAN left them after a search in PBEsol, and corrected for its size", "program": "VASP 6.6.1, with our DFT code for the band gap and the permittivities, and pydefect 0.10.1 for the correction", "known_error": "Only two deep acceptors' levels were checked, which were 0.06 and 0.13 eV deeper than measured; it binds localised holes less deeply than our study in r²SCAN, by up to 2 eV in the widest gaps."}, "notes": ["Charges from +1 to −1 were calculated, in a supercell of 108 atoms whose images lie 12.6 Å apart. There, at one mean-value k-point, away from Γ, VASP relaxed eleven defect structures with PBEsol, and then, with r²SCAN, the best at each charge that the defect held. A relaxation stops, often at its first step in the second functional, once it is predicted to gain under 4 meV more in the first or 8 meV in the second, and that gain is counted. One that runs out of steps may have up to 50 meV left. The size correction (after Kumagai and Oba) uses a static permittivity of 24 to 45 by axis. Of two sites it is on the one that is lowest at a charge of −1, by 0.23 eV in PBEsol. Its other charges were started only there, and on another site its levels may differ.", "This K has no valence electron left to give once the defect's charge is −1, so at +1 the further holes are on the host's atoms. Only the nearest neighbours are listed, so longer bonds may be left out.", "The remaining notes are on the crystal's structure and ground state.", "The gap in r²SCAN is typically 20 to 30% too narrow, by our tests."], "caution": "Some of these results are doubtful; see the notes after them.", "structure": {"cell": {"a": 4.204, "c": 21.853}, "sites": [["Ba", "2a", 0, 0, 0], ["Ba", "4e", 0, 0, 0.186], ["Zr", "4e", 0, 0, 0.4027], ["O", "2b", 0, 0, 0.5], ["O", "4e", 0, 0, 0.307], ["O", "8g", 0, 0.5, 0.0962]], "relaxed_in": "r²SCAN", "starting_structure": "a calculated one from the Materials Project"}, "values": {"host_band_gap_eV": 4.68, "stable_charges": [1, -1], "transition_levels": [{"charges": "+1/-1", "above_valence_band_eV": 0.73, "below_conduction_band_eV": 3.95}]}, "ground_state": {"method": "r²SCAN", "program": "our DFT code", "energy_above_hull_meV_per_atom": 0, "magnetic_order": "none"}, "notes_on_the_results": {"notes": ["VASP then ran HSE06 on three of the defect's structures and on the perfect cell, with the atoms held. Those are the states that were stable in r²SCAN or might become so, and the hybrid hasn't tested any other charge. The valence-band top is the perfect cell's highest level, moved by r²SCAN's step from its k-point to the true top, and the gap of 4.7 eV is HSE06's by our DFT code.", "As the Fermi level rises through the gap, the defect's charge goes from +1 to −1. (+1/−1) lies 0.73 eV above the valence-band top and 3.95 eV below the conduction-band bottom. It takes more than one electron at once (negative U), and there the charge 0 lies 0.18 eV higher.", "Counting from the valence-band top, the study from r²SCAN's energies, in the same gap, has (+1/0) unsettled at 0.44 eV; (0/−1) at 0.80 eV. That study's energy at a charge of 0 isn't plain r²SCAN's, whose self-interaction tends to spread a carrier. The trapped hole's energy is taken from its orbital, as calculated in the same structure without that carrier.", "At a charge of −1, it has 9 O at 2.68 to 3.10 Å, where Ba had 9 O at 2.64 to 2.98 Å. At a charge of +1, it has 9 O at 2.86 to 3.15 Å and 2 Zr at 3.49 Å, where Ba had 9 O at 2.64 to 2.98 Å and 2 Zr at 3.55 Å, and one O atom has moved 1.1 Å off its site, and two O have formed a bond of 1.52 Å.", "At a charge of +1, HSE06 leaves a force of 0.7 eV/Å, net of any in the perfect cell, on an atom, so that state might gain up to some tenths of an eV by relaxing. With self-interaction taken out, the study in r²SCAN traps a hole 0.80 eV from the valence-band top, at a charge of 0. Methods can differ by half an eV or more on such a carrier, even on one structure.", "HSE06 often makes so wide a gap too narrow, by a few tenths of an eV or, in the widest, by over 2 eV, so levels may lie further from one edge or both than is given, and one just inside the true gap may be missed."]}, "run_times": {"this_property": ["Our DFT code, r²SCAN single point (12 atoms, 64 k-points): 7 s on 4 vCPUs (Intel Xeon 6975P-C).", "Our DFT code, HSE06 single point with band energies (12 atoms, 25 k-points, bands at 5 k-points): 49 s on 16 vCPUs (AMD EPYC).", "Our DFT code, r²SCAN single point with band energies (12 atoms, 147 k-points, bands at 4 k-points): 11 s on 4 vCPUs (AMD EPYC).", "Our DFT code, r²SCAN DFPT Γ-point phonons, permittivity and Born charges with their ground state (12 atoms, 64 k-points, further k-points of its own for the field's response): 58 s on 4 vCPUs (AMD EPYC).", "pydefect, finite-size charge corrections, 20 runs: 2 to 6 s each on 4 vCPUs, summing to 60 s.", "Its runs, timed or not, include those on the perfect crystal, and the semilocal search for the defect's structures."]}}